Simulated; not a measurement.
{"film": "amorphous In–Zn oxide (In:Zn = 5:1)", "defect": "an oxygen vacancy", "series": "Oxygen vacancies in amorphous In–Zn oxide (In:Zn = 5:1), from site to site", "method": "Plane-wave PAW DFT in our DFT code, at the one k-point (¼, ¼, ¼) and at the film's own fixed lattice. r²SCAN found the structures, with the middle of a smooth cutoff at 330 eV in the searches and then at 540 eV. HSE06, DD-PBE0 and HISS are single points at those structures, at 510 eV. DD-PBE0 has 1/ε∞ = 0.244 of exact exchange, by the film's calculated ε∞, and HISS is a double range-separated hybrid. An even number of electrons was relaxed without spin, and then tested for a lower magnetic state in r²SCAN, but in the hybrids only at saddles with a narrow gap. \"HSE06, relaxed\" is no single point, but has each structure converged again in HSE06. At each charge DFT relaxed starting structures about the site, and for a full shell that stayed there a learned potential proposed more. The lowest form at the site was taken, which needn't be the lowest in the cell. Where hops were searched, it then settled, step by step, into any lower minimum that it reaches with its electrons kept, either over less than 0.2 eV or, if that minimum is no hop away, by a way no higher than its lowest hop. Values are for the settled form unless they say otherwise. A vacancy lies at that O site of the perfect film which is left over when all O are matched to those by the least movement, so it can move while trapped electrons stay on some of the same metals. An ionised one often settles at another site, and its main level then includes that move. Annealing, which wasn't done, would let an ionised one find lower sites and the glass close up further about it, and so raise its levels. A formation energy has the Fermi level at the conduction edge, counts O from ½O₂ and H from ½H₂ at rest, and has Kumagai and Oba's correction for a charge's images. A level (q/q′) is the Fermi level at which those charges tie. Levels are counted from the same method's conduction edge in the perfect cell, with its atoms at rest, so a negative one is in the gap and a positive one in the band. That edge is at Γ, from a 2×2×2 mesh. Electrons that spread over more than a quarter of the atoms are the band's, and give no value. Atoms' shares and charges, lengths and harmonic wavenumbers are r²SCAN's. A free energy adds the ideal gas and three modes for each atom that comes or goes, and no other change in the film's vibrations or edges. To see whether the glass itself had relaxed, each full shell's form was undone, with any missing O put back in the best of up to 25 holes. A form one hop away wasn't, and may include such a gain. It's the end of one of the lowest few hops, and others may end lower. In, Ga and Zn count as bonded to O within 2.65, 2.35 and 2.5 Å, and to H within 2.45, 2.2 and 2.25. A bond to O is broken or made if it passes that by 0.15 Å on both sides. Coordinates are in Å from the O, the vacant site, the H or the middle of two H.", "film's_making": "The film is modelled by 7 cubic, periodic and stoichiometric cells of 174 atoms, with no surface and no hydrogen of their own. A learned potential cooled each from a melt, at 30 K/ps from 1,900 to 700 K, at no pressure. Most compositions were cooled more slowly, but those like this one then tend to crystallise. 1 more of this film's cells was dropped for beginning to crystallise. r²SCAN relaxed the cells to zero pressure, though a cube keeps a shear stress of about 1 GPa, and aged them: it put a vacancy (neutral, and +2) or a proton at each O, or a hydride beside each metal atom, relaxed, undid that and relaxed again, and kept any form that was over 0.04 eV lower with no O–O or metal–metal bond. A wider search can still find lower ones. A sputtered or ALD film isn't made so, and its structure may differ.", "known_errors": "At 34 sites r²SCAN's search was repeated with twice the effort and another seed. Of their 60 forms, 49 kept their energy within 0.05 eV. Seven came out lower, by up to 0.4 eV (about 30% of r²SCAN's gap), and four higher, by up to 0.75. Forms in five compositions were relaxed again in cells eight times as large, in r²SCAN at the lower cutoff and with no new search. Some bare vacancies then gave their electrons to the band, and fell by 0.4 to 1.5 eV (30% of r²SCAN's gap or more), so the small cell can hold forms that a film wouldn't. They were all three neutral ones whose filled level lay within 0.3 eV of the conduction edge, three of 13 from there to 0.7, and seven of nine at +1 within 0.6, but none of 13 deeper forms. With electrons kept at the defect, 39 levels moved by 0.05 eV (root mean square; 4% of that gap), and 81 formation energies by 0.06, but 20 others, in which more than five atoms move over 0.5 Å, by 0.18 (15%). At the same structures, 16 r²SCAN levels differed in VASP by 0.04 eV, and 40 formation energies by 0.07 (root mean squares; 3 and 5% of the gap). From each method's conduction edge, 29 levels lay on average 0.57 eV higher in r²SCAN than in the RPA with G₀W₀'s edge, and 0.40 higher in HSE06 (19 and 14% of G₀W₀'s gap). DD-PBE0's and HISS's differed from the RPA's by 2 and 5% of it (root mean squares), though their gaps are 17% wider. Where the ionised vacancy barely stays at its site, how far it settles depends on the search. ", "lab_check": "We found no measured thermodynamic level or formation energy of this defect in an amorphous film, so those and their trends with composition are unchecked. In crystalline ZnO, each method makes the vacancy deep, with no stable +1 charge, as is observed. Its filled level's depth there was 32% (1.0 eV) less than its absorption peak's energy in HSE06, which misses our bar of 0.8 eV, and 9 to 11% less in DD-PBE0 and HISS. With no bar set, 53 neutral vacancies' filled levels in amorphous InGaZnO₄ were compared with the mean optical depths of states in two sorts of transistor, which were put down to vacancies only by comparison with DFT. On average HSE06's were 17 and 31% too shallow, DD-PBE0's 36 and 13% too deep, and HISS's within 15%. HSE06's gap of amorphous InGaZnO₄ is 21% under measured ones, and DD-PBE0's and HISS's are 8 to 9% over.", "cell": {"atoms": "In60 Zn12 O102", "side_Å": 13.31, "film's_density_g/cm³": 6.63}, "site": "cell 2, site 88 (InZn2), an O that was chosen at random, apart from its cell's others", "that_O_in_the_perfect_film": {"its_metals_(and_how_many_O_each_has)": "Zn at 1.86 Å (4 O), Zn at 1.98 Å (4 O), In at 2.04 Å (5 O)", "Bader_charge_e": -1.28, "electron's_potential_energy_over_the_mean_at_O_eV": 0.45, "atoms_within_3.5_Å_xyz": "O 0.00 0.00 0.00; Zn -0.51 1.78 0.19; Zn -1.10 -0.23 -1.63; In 1.67 -0.77 0.87; O -1.55 -2.08 -1.38; O -2.38 1.60 1.00; O 2.97 -0.74 -0.74; O 0.36 -0.34 -3.14; O -0.23 2.91 -1.42; O -1.97 -1.94 1.73; O 1.10 -1.54 2.70; O -2.58 1.18 -1.79"}, "cell's_gap_eV": {"r²SCAN": 0.89, "HSE06": 1.91, "DD-PBE0": 2.54, "HISS": 2.81, "HSE06, relaxed": 1.98}, "calculated_static_permittivity_in_the_correction": 15.4, "charges": [{"charge": "+2", "starting_structures": "27, of which 5 went to another place or bonding", "film's_change": {"furthest_move": "In by 1.18 Å", "move_over_0.5_Å": "2 In, 3 O and 2 Zn", "bonds_broken": "3 In–O and 1 Zn–O", "bonds_made": "4 In–O and 2 Zn–O"}, "atoms_within_3.5_Å_xyz": "In 1.93 -1.02 1.03; Zn -0.88 2.27 -0.09; Zn -1.61 -0.25 -2.13; O -1.45 -1.95 -1.21; O 2.87 -0.73 -0.71; O -2.33 1.70 0.96; O 0.71 -1.87 2.31; O 0.24 -0.32 -3.09; O -2.05 -1.92 1.77; O -0.19 2.91 -1.73", "formation_energy_eV": {"r²SCAN": 2.62, "HSE06": 2.64, "DD-PBE0": 3.21, "HISS": 3.54, "HSE06, relaxed": 2.72}, "of_which_the_images'_correction_in_r²SCAN_eV": 0.32, "a_lower_form_one_hop_away": {"hop": "the vacancy moves", "barrier_in_r²SCAN_eV": 0.41, "formation_energy_eV": {"r²SCAN": 2.43, "HSE06": 2.52, "DD-PBE0": 3.09, "HISS": 3.7, "HSE06, relaxed": 2.6}}}, {"charge": "+1", "starting_structures": "3, of which 1 gave electrons to the conduction band", "trapped_electrons": {"of_the_highest_filled_level": "In with 3 O has 28% (and gains 0.54 e), Zn with 3 O has 13% (and gains 0.17 e)", "closest_of_those_metals": "In–Zn at 3.09 Å, against 3.42 in the perfect film"}, "film's_change": {"furthest_move": "In by 1.09 Å", "move_over_0.5_Å": "3 In, 5 O and 1 Zn", "bonds_broken": "4 In–O", "bonds_made": "4 In–O and 2 Zn–O"}, "trapped_electrons'_Kohn–Sham_level_eV": {"r²SCAN": -0.84, "HSE06": -1.45, "DD-PBE0": -2.07, "HISS": -2.12, "HSE06, relaxed": -1.28}, "formation_energy_eV": {"r²SCAN": 2.71, "HSE06": 2.7, "DD-PBE0": 2.99, "HISS": 3.37, "HSE06, relaxed": 2.73}, "of_which_the_images'_correction_in_r²SCAN_eV": 0.08}, {"charge": "0", "starting_structures": "26", "trapped_electrons": {"of_the_highest_filled_level": "In with 3 O has 21% (and gains 0.75 e), Zn with 3 O has 18% (and gains 0.40 e)", "closest_of_those_metals": "In–Zn at 2.59 Å, against 3.42 in the perfect film"}, "film's_change": {"furthest_move": "In by 0.74 Å", "move_over_0.5_Å": "1 In, 2 O and 1 Zn", "bonds_broken": "2 In–O", "bonds_made": "2 In–O and 1 Zn–O"}, "atoms_within_3.5_Å_xyz": "In 1.42 -0.06 0.85; Zn -0.41 1.64 0.20; Zn -1.56 -0.25 -2.07; O -1.42 -2.00 -1.23; O 0.91 -1.70 2.11; O 2.67 -0.88 -0.63; O -2.32 1.50 0.91; O 0.27 -0.33 -3.11; O -0.32 2.86 -1.35; O -2.00 -1.95 1.73", "trapped_electrons'_Kohn–Sham_level_eV": {"r²SCAN": -0.61, "HSE06": -1.17, "DD-PBE0": -1.79, "HISS": -1.71, "HSE06, relaxed": -1.23}, "formation_energy_eV": {"r²SCAN": 2.21, "HSE06": 2.02, "DD-PBE0": 2.02, "HISS": 2.33, "HSE06, relaxed": 2.05}}], "level_(+2/0)_from_the_conduction_edge_eV": {"r²SCAN": -0.2, "HSE06": -0.31, "DD-PBE0": -0.59, "HISS": -0.6, "HSE06, relaxed": -0.34}, "that_level_with_the_lower_forms_one_hop_away_eV": {"r²SCAN": -0.11, "HSE06": -0.25, "DD-PBE0": -0.53, "HISS": -0.69, "HSE06, relaxed": -0.27}, "stable_charge_at_the_conduction_edge,_before_any_hop": {"r²SCAN": "0", "HSE06": "0", "DD-PBE0": "0", "HISS": "0", "HSE06, relaxed": "0"}, "those_methods_agree_on_it": true, "levels_with_every_charge_at_the_chosen_site_eV": {"(+2/+1)": {"r²SCAN": 0.1, "HSE06": 0.06, "DD-PBE0": -0.22, "HISS": -0.17, "HSE06, relaxed": 0.01}, "(+1/0)": {"r²SCAN": -0.5, "HSE06": -0.68, "DD-PBE0": -0.97, "HISS": -1.03, "HSE06, relaxed": -0.68}}, "correlation_energy_U_there,_the_second_electron's_level_less_the_first's_eV": {"r²SCAN": -0.6, "HSE06": -0.74, "DD-PBE0": -0.75, "HISS": -0.87, "HSE06, relaxed": -0.69}, "note_on_the_runs": "A run of rough relaxations has up to four, with the time of all and the steps of the longest.", "run_times": ["rough r²SCAN relaxations of a search, in our DFT code, 23 runs (173 to 174 atoms): 39 to 626 s each on 8 vCPUs (AMD EPYC, Intel Xeon).", "relaxations with a learned potential, and not DFT, 2 runs (173 atoms): 3 to 9 s each on one shared H100.", "rough r²SCAN relaxations of a search, in our DFT code, 10 runs (173 to 174 atoms): 175 to 3,840 s each on 4 vCPUs (AMD EPYC, Intel Xeon).", "r²SCAN relaxation and single point, in our DFT code, 5 runs (173 to 174 atoms): 211 to 732 s each on 8 vCPUs (AMD EPYC, Intel Xeon).", "single points in HSE06, DD-PBE0, HISS, with the search for lower states, in our DFT code, 3 runs (173 atoms): 44 to 129 s each on one H100.", "HSE06 relaxation and single point, in our DFT code, 3 runs (173 atoms): 29 to 61 s each on one H100.", "the molecule O₂ in each method, in our DFT code (2 atoms): 76 s on one H200.", "r²SCAN force constants by finite differences, in our DFT code (174 atoms): 210 s on 8 vCPUs (AMD EPYC).", "single points in HSE06, DD-PBE0, HISS, with the search for lower states, in our DFT code (174 atoms): 1,539 s on 16 vCPUs (Intel Xeon).", "HSE06 relaxation and single point, in our DFT code (174 atoms): 1,966 s on 16 vCPUs (Intel Xeon).", "single points in r²SCAN, HSE06, DD-PBE0, HISS, with the search for lower states, in our DFT code (174 atoms): 3,506 s on 32 vCPUs (AMD EPYC).", "single points in HSE06, with the search for lower states, in our DFT code (174 atoms): 49 s on one H100."]}